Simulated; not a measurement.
{"formula": "SmB3O6", "space_group": "C2/c", "property": "Bader charges", "method": {"name": "r²SCAN, with Bader's analysis of the density", "program": "our DFT code", "known_error": "In our tests on ten compounds of lanthanides with 4f in the core, our DFT code's charge on the lanthanide was 0.03 to 0.08 e higher than VASP's, and no other element's differed by more."}, "notes": ["Sites are numbered by element in the order of the structure's list, and are given only where an element's atoms differ by 0.05 e or more.", "A Bader charge is not an oxidation state: in a salt it's usually smaller, and in an alloy it also counts how the atoms share the space.", "Our own script averages the atoms' charges, and gives any maximum of the density on a bond between two like atoms of a non-metal or metalloid to those atoms.", "The remaining notes are on the crystal's structure and ground state.", "A real form can lie above another if it is made at high pressure or temperature. DFT can also misrank two forms, as r²SCAN puts rutile above anatase, and hcp Co above bcc.", "Sm is calculated as trivalent, with its 4f electrons held in the core, so their moment and levels are left out. Its PAW file is pslibrary's, regenerated with an added f projector that was set by agreement with VASP.", "Sm's empty 4f level may really lie below the conduction band, and narrow the gap.", "The gap in r²SCAN is usually too narrow, unless a real 4f level lies inside it."], "caution": "The crystal's structure or ground state is in some doubt; see the notes after the results.", "structure": {"cell": {"a": 9.711, "b": 8.047, "c": 6.284, "beta": 126.3}, "sites": [["Sm", "4e", 0, 0.1995, 0.25], ["B", "4e", 0, 0.7796, 0.25], ["B", "8f", 0.2251, 0.4347, 0.0864], ["O", "8f", 0.1051, 0.1104, 0.7092], ["O", "8f", 0.1018, 0.3127, 0.9945], ["O", "8f", 0.2003, 0.4092, 0.503]], "relaxed_in": "r²SCAN", "starting_structure": "a measured one from the Crystallography Open Database"}, "values": {"mean_charges_e": {"Sm": 2.33, "B": 2.44, "O": -1.61}, "charges_of_unlike_sites_e": {"O1": -1.63, "O2": -1.64, "O3": -1.56}, "mean_basin_volumes_Å3": {"Sm": 14.5, "B": 1.4, "O": 13.4}}, "ground_state": {"method": "r²SCAN", "program": "our DFT code", "energy_above_hull_meV_per_atom": 17, "magnetic_order_without_4f_moments": "none"}, "notes_on_the_results": {"notes": ["The remaining notes are on the crystal's structure and ground state.", "The crystal lies 17 meV per atom above another structure of this formula, one from the Materials Project in space group Pnma."]}, "run_times": {"this_property": ["Our DFT code, r²SCAN single point with Bader charges (20 atoms, 6×6×6 k-mesh): 13 s on 16 vCPUs (AMD EPYC)."]}}